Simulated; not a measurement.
{"formula": "Ba2Pd7", "space_group": "R-3m", "property": "orbital make-up of the electronic states", "method": {"name": "r²SCAN, with Löwdin's projections of the states", "program": "our DFT code", "known_error": "In our tests on 61 crystals, our DFT code and VASP agreed within 0.05 eV on a centre and 1 point on a share nine times in ten, but another choice of orbitals often changes a share by 10 to 60% of itself, and typically moves a centre by 0.1 eV, or by 0.3 for an early metal's d and 0.7 for a metal's p."}, "notes": ["Our DFT code projects the states on free atoms' orbitals, made orthogonal by Löwdin's method, and our own script averages over energy, so counts and shares are approximate.", "A shell's centre is the mean energy of the middle 80% of its filled states, over all its element's atoms, and its marks are the means around their 10% and 90% points. Its count includes its share of the bonds, so a formally empty shell has one too.", "Energies are from the Fermi level, and states are counted down to −12 eV, or −17 for Ba 5p. A shell may have gaps between its marks, so its centre is a mean and needn't be a level. Weight in a distant band can pull a mark far out, and the centre too.", "Densities of states are of both spins, and are converged to about 5%, except beside narrow peaks and in dips. Those at the Fermi level are averaged over about 0.1 eV, so beside a steep edge they take in its tail.", "The rest of the states lies in shells that aren't named, such as most elements' outer s, or in no orbital, as between the atoms. Most metals' empty p shells aren't projected on, so their neighbours' counts and shares take in part of that weight.", "The empty d shell of Ba is projected on for the shares, and not for the counts.", "The d shell of Ba is wide enough to take in part of the neighbours' states, so its weight at the Fermi level can be too high.", "These states are calculated without spin–orbit coupling, which would split Ba 5p."], "values": {"filled_shells": {"Ba 5p": {"electrons_per_atom": 6.0, "centre_eV": -13.0, "lower_mark_eV": -13.7, "upper_mark_eV": -11.8}, "Pd 4d": {"electrons_per_atom": 9.4, "centre_eV": -2.3, "lower_mark_eV": -3.9, "upper_mark_eV": -0.8}}, "states_at_the_fermi_level_per_eV_per_atom": 0.73, "mean_states_per_eV_per_atom_in_ranges_from_the_fermi_level": {"−1.5 to 0 eV": 1.64, "−0.3 to 0 eV": 0.8, "0 to 0.3 eV": 0.63, "0 to 1.5 eV": 0.33}, "shares_at_the_fermi_level_percent": {"Pd 4d": 86, "Ba 5d": 5, "the rest": 9}, "states_at_the_fermi_level_per_eV_per_atom_of_its_element": {"Ba 5d": 0.16, "Pd 4d": 0.8}}, "structure": {"cell": {"a": 5.591, "c": 39.998}, "sites": [["Ba", "6c", 0, 0, 0.3527], ["Ba", "6c", 0, 0, 0.449], ["Pd", "3a", 0, 0, 0], ["Pd", "6c", 0, 0, 0.1127], ["Pd", "6c", 0, 0, 0.2211], ["Pd", "9d", 0.5, 0, 0.5], ["Pd", "18h", 0.1661, 0.8339, 0.7242]], "relaxed_in": "r²SCAN", "starting_structure": "a calculated one from the Alexandria database"}, "ground_state": {"method": "r²SCAN", "program": "our DFT code", "energy_above_hull_meV_per_atom": 0, "magnetic_order": "none"}, "notes_on_the_results": {"notes": ["Within 1.5 eV of the Fermi level the density of states, per eV and atom and averaged over about 0.1 eV, is highest (2.99) at −1.30 eV. Within 1.5 eV of the Fermi level it is lowest (0.16) at +0.45 eV."]}, "run_times": {"this_property": ["Our DFT code, r²SCAN single point with density of states, 2 runs (18 atoms, 8×8×8 k-mesh, 14×14×14 k-mesh for the density of states): 88 s to 3.8 min each on 16 vCPUs.", "Of these, the runs added for the analysis of the shells (methods run: r²SCAN) used 23 vCPU-minutes.", "Of these, the runs added for the analysis of the Fermi level (methods run: r²SCAN) used 60 vCPU-minutes.", "A calculation may also rest on runs that weren't added for it."]}}